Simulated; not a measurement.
{"material": "perovskite CaSnO₃, stress-free", "wanted": "its permittivity, soft modes and gap, as a capacitor's dielectric", "series": ["perovskite ASnO₃, stress-free: A changes", "perovskite CaMO₃, stress-free: M changes"], "method": "Plane-wave PAW DFT in VASP 6.6.1 (a patched build, r10), at 0 K and without spin, in a neutral periodic cell, Ca₄Sn₄O₁₂. It has a cutoff of 600 eV, mostly the GW potentials, a correction for Pulay stress, and 16 k-points, moved a quarter of a step off Γ. The learned potential PET-MAD searched for distortions from 34 shaken starts, and PBEsol relaxed its lowest minimum. Each functional relaxed the atoms and the lattice itself, and went on downhill wherever a vibration at Γ was unstable, alone or with a strain, whose stiffness was taken from the learned potential. So only distortions with this cell's period were tried. Force constants are by central differences: along all 57 directions in PBEsol, and along the soft and polar ones (9 in r²SCAN+rVV10 and 9 in the LDA) in the others, with PBEsol's between the rest. Optical permittivities and Born charges are by perturbation theory, which VASP doesn't have for meta-GGAs. So each permittivity that is labelled r²SCAN+rVV10 has that functional's structure and forces, but PBEsol's optical part and Born charges on that structure. For fields of 1 MV/cm, the atoms are relaxed at fixed strain under the field's forces on their zero-field Born charges, with the symmetry that the field leaves. Gaps are on a finer mesh through Γ. A hybrid's is for the r²SCAN+rVV10 structure, as PBEsol's gap there plus the hybrid's change from it on a coarse mesh. The dielectric-dependent hybrid is PBE0 with its share of exact exchange set to 1 over PBEsol's mean optical permittivity there.", "definitions": "Permittivities are relative and at fixed strain, for one domain with classical ions at 0 K, and have no part from moving walls, hopping defects or carriers. a, b and c are the conventional axes of the ideal perovskite structure, as this cell deforms them. Where it shears them, values along a, b and c are along the three perpendicular directions that lie nearest to them. A mean is a third of the trace. A numerical range is for every force constant being 0.1 eV/Å² stiffer or softer, and a permittivity is given as over a value where a direction that carries a dipole is too flat to resolve. The permittivity between two fields is the change in electric displacement over the change in field, each applied to the relaxed cell. An axis's soft mode is the lowest transverse vibration that gives at least a tenth of the ions' permittivity along it, or else the one that gives most. Where several give about a tenth, a slight change in the forces can change which that is. A negative frequency is an imaginary one. A polar distortion is one that allows a polarisation which the ions on their ideal sites wouldn't, and may be only a dopant's off-centring. Shifts are from the nearest ideal sites, less the anions' mean shift. Their polarisation has no part from the electrons, and includes that of the atoms that move around a dopant or vacancy, which isn't ferroelectricity. Space groups hold within 0.012 Å, and coordinations are Hoppe's effective ones. A cell's framework is the bonds of the cations on Sn's sites, up to 1.3 times each one's mean length. The cell counts as its phase while it keeps most of the ideal framework's bonds, gains few others, and keeps roughly its shape, so it may be tilted, distorted, or rebuilt around a dopant.", "known_errors": ["Against measurements, where the first method is judged by marks that were set beforehand. In these checks alone, a cell with any polar distortion counts as having a 1/ε of 0, since none of the measured crystals is ferroelectric.", "1/ε of zirconates, hafnates, scandates and like perovskites at room temperature, in r²SCAN+rVV10, PBEsol and the LDA: 22 values are off by a mean 10%, 13% and 11%, or with signs −2.5%, −8% and −2.3% (mark 20%). That passes.", "1/ε between undoped oxides or their axes, in r²SCAN+rVV10, PBEsol and the LDA: 20 changes are off by 23%, 24% and 26% of their mean size (mark 50%); the sign is right in 20, 20 and 20 of 20 (mark 80%). That passes. Scored again afterwards, with each polar cell's own permittivity: 20 changes are off by 24%, 26% and 26% of their mean size; the sign is right in 20, 19 and 20 of 20.", "The permittivity in a field has no check against measurements for such oxides.", "Undoped oxides' soft modes at room temperature, in r²SCAN+rVV10, PBEsol and the LDA: 11 values are off by a mean 17%, 27% and 15%, or with signs −14%, −27% and −9% (mark 15%). That misses.", "Undoped oxides' lattice constants at room temperature, in r²SCAN+rVV10, PBEsol and the LDA: 12 values are off by a mean 0.2%, 0.3% and 1.2%, or with signs −0.2%, −0.3% and −1.2% (mark 0.5%). That passes.", "Undoped oxides' optical permittivity, which for the first method is PBEsol's on its structure, in r²SCAN+rVV10, PBEsol and the LDA: 7 values are off by a mean 15%, 16% and 15%, or with signs 15%, 16% and 15% (mark 10%). That misses.", "Undoped oxides' gaps, mostly optical ones, in HSE06, the dielectric-dependent hybrid, r²SCAN+rVV10, PBEsol and the LDA: 18 values are off by a mean 8%, 6%, 29%, 42% and 40%, or with signs −2.6%, 3.0%, −29%, −42% and −40% (mark 10%); 11 changes are off by 38%, 20%, 38%, 48% and 43% of their mean size (mark 50%); the sign is right in 10, 11, 10, 9 and 10 of 11 (mark 80%). That passes.", "A ferroelectric cell's permittivity is that of one frozen domain. So a dopant or strain that makes it more polar can lower it here, and yet raise it at room temperature, by bringing the Curie point nearer. No such permittivity has a check against measurements.", "A finer k-mesh moved a soft mode's force constant by up to 0.1 eV/Å² in rutile, anatase and SrTiO₃, which is about 3% of a permittivity of 100, and 30% of one of 1,000. Equivalent axes can differ by as much. Four cases were repeated whole on finer meshes, which moved their gaps by under 1%.", "In the first 63 repeats in Quantum ESPRESSO, with other potentials, PBEsol's 1/ε differed by a median 3%. Soft crystals differed more: KTaO₃'s permittivity was about 330 here and 2,500 there, and BaO's 109 and 75.", "The learned potential slightly favours polar forms. Of the first 135 cells that were searched again from another seed, two ended lower, by 1 and 4 meV per formula unit. "], "static_permittivity_along_a_b_c": {"r²SCAN+rVV10": [14.1, 14.1, 20.5], "PBEsol": [15.2, 15.2, 25.3], "LDA": [14.3, 14.3, 23.5]}, "mean_static_permittivity": {"r²SCAN+rVV10": 16.2, "PBEsol": 18.6, "LDA": 17.4}, "principal_static_permittivities": {"r²SCAN+rVV10": [13.9, 14.2, 20.5], "PBEsol": [14.9, 15.5, 25.3], "LDA": [14.0, 14.7, 23.5]}, "optical_permittivity_along_a_b_c": {"PBEsol on the r²SCAN+rVV10 structure": [4.36, 4.36, 4.32], "PBEsol": [4.41, 4.41, 4.37], "LDA": [4.32, 4.32, 4.27]}, "along c (the most polarisable axis in PBEsol)": {"static_permittivity's_numerical_range": {"r²SCAN+rVV10": [19.8, 21.3], "PBEsol": [24.0, 26.9], "LDA": [22.4, 24.8]}, "permittivity_between_fields_of_±1_MV_per_cm": {"r²SCAN+rVV10": 20.3, "PBEsol": 25.5, "LDA": 23.4}, "polarisation_gained_in_each_field_uC_per_cm2": {"r²SCAN+rVV10": [1.71, 1.71], "PBEsol": [2.17, 2.17], "LDA": [1.99, 1.99]}, "energy_stored_in_each_field_J_per_cm3": {"r²SCAN+rVV10": [0.85, 0.85], "PBEsol": [1.09, 1.09], "LDA": [0.99, 0.99]}}, "soft_mode_along_a_b_c_per_cm": {"r²SCAN+rVV10": [199, 199, 114], "PBEsol": [185, 185, 103], "LDA": [194, 194, 107]}, "its_share_of_the_ions'_permittivity": {"r²SCAN+rVV10": [0.16, 0.16, 0.3], "PBEsol": [0.2, 0.2, 0.44], "LDA": [0.2, 0.2, 0.41]}, "the_cell's_lowest_and_highest_optical_vibration_per_cm": {"PBEsol": [94, 691]}, "gap_eV": {"r²SCAN+rVV10": 3.3, "PBEsol": 2.6, "LDA": 2.86, "HSE06": 4.28, "dielectric-dependent hybrid": 4.84}, "dielectric-dependent_hybrid's_share_of_exact_exchange": 0.23, "space_group": {"r²SCAN+rVV10": "Pnma", "PBEsol": "Pnma", "LDA": "Pnma"}, "a_b_c_A": {"r²SCAN+rVV10": [3.949, 3.949, 3.936], "PBEsol": [3.957, 3.957, 3.944], "LDA": [3.918, 3.918, 3.902]}, "angles_deg": {"r²SCAN+rVV10": [90.0, 90.0, 91.8], "PBEsol": [90.0, 90.0, 91.9], "LDA": [90.0, 90.0, 92.0]}, "volume_per_formula_unit_A3": {"r²SCAN+rVV10": 61.37, "PBEsol": 61.72, "LDA": 59.87}, "mean_polar_shift_of_Sn_along_a_b_c_A": {"r²SCAN+rVV10": [0.0, 0.0, 0.0], "PBEsol": [0.0, 0.0, 0.0], "LDA": [0.0, 0.0, 0.0]}, "mean_angle_at_the_anions_that_join_octahedra_deg": {"r²SCAN+rVV10": 146.2, "PBEsol": 145.2, "LDA": 144.8}, "what_explains_them_in_r²SCAN+rVV10": {"by_element": {"Ca": {"mean_bond_A": 2.429, "shortest_bond_A": 2.312, "coordination": 6.5, "largest_shift_A": 0.32, "mean_PBEsol_born_charge_along_a_b_c_e": [2.48, 2.48, 2.38]}, "Sn": {"mean_bond_A": 2.062, "shortest_bond_A": 2.06, "coordination": 6.0, "largest_shift_A": 0.0, "mean_PBEsol_born_charge_along_a_b_c_e": [4.22, 4.22, 4.19]}, "O": {"largest_shift_A": 0.62, "mean_PBEsol_born_charge_along_a_b_c_e": [-2.23, -2.23, -2.19]}}, "framework's_bonds": {"ideal": 24, "lost": 0, "new": 0}, "valence_edge": {"over_the_mean_potential_at_the_oxygen_cores_eV": 121.57, "elements'_shares": {"O": 0.93}}, "conduction_edge": {"over_the_mean_potential_at_the_oxygen_cores_eV": 124.87, "elements'_shares": {"O": 0.52, "Sn": 0.39, "Ca": 0.09}}}, "second_code": {"method": "PBEsol in Quantum ESPRESSO 7.5, with PseudoDojo's norm-conserving potentials at 100 Ry, on VASP's PBEsol structure and k-points. It has its own optical permittivity, Born charges and forces, with the ions free only along VASP's responses to fields. A negative inverse means that this structure is unstable there.", "1000_over_each_principal_static_permittivity": {"VASP": [39.5, 64.3, 67.3], "Quantum ESPRESSO": [37.8, 63.9, 66.8]}, "mean_optical_permittivity": {"VASP": 4.39, "Quantum ESPRESSO": 4.4}, "its_pressure_less_VASP's_GPa": 0.8}, "wholly_in_r²SCAN+rVV10": {"no_result": "The runs in finite fields, for r²SCAN+rVV10's own optical permittivity and Born charges, hadn't converged, since those charges were far from adding up to zero."}, "r²SCAN+rVV10_structure": {"cell_A": [[3.886, 3.886, 0.0], [4.012, -4.012, 0.0], [0.0, 0.0, -7.873]], "fractional_positions": {"Ca": "0.9857 0.9459 0.5000; 0.0143 0.0541 0.0000; 0.5143 0.4459 0.5000; 0.4857 0.5541 0.0000", "Sn": "0.0000 0.5000 0.7500; 0.0000 0.5000 0.2500; 0.5000 0.0000 0.7500; 0.5000 0.0000 0.2500", "O": "0.1048 0.5391 0.5000; 0.8952 0.4609 0.0000; 0.3032 0.2995 0.8047; 0.3952 0.0391 0.5000; 0.3032 0.2995 0.1953; 0.6048 0.9609 0.0000; 0.1968 0.7995 0.8047; 0.1968 0.7995 0.1953; 0.8032 0.2005 0.6953; 0.6968 0.7005 0.6953; 0.8032 0.2005 0.3047; 0.6968 0.7005 0.3047"}}, "run_times": ["a search with the learned potential PET-MAD, 4 runs (10 to 20 atoms): 31 to 71 s each on 16 vCPUs (AMD EPYC).", "PBEsol permittivity and Born charges by perturbation theory in Quantum ESPRESSO (20 atoms): 1,210 s on 16 vCPUs (AMD EPYC).", "PBEsol forces on displaced atoms in Quantum ESPRESSO, 3 runs (20 atoms): 183 to 358 s each on 16 vCPUs (AMD EPYC, Intel Xeon)."]}